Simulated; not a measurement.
{"film": "amorphous InGaZnO₄ (cooled at 3 K/ps)", "defect": "two H in an oxygen vacancy", "series": "Pairs of H in oxygen vacancies in amorphous InGaZnO₄ (cooled at 3 K/ps), from site to site", "method": "Plane-wave PAW DFT in our DFT code, at the one k-point (¼, ¼, ¼) and at the film's own fixed lattice. r²SCAN found the structures, with the middle of a smooth cutoff at 330 eV in the searches and then at 540 eV. HSE06, DD-PBE0 and HISS are single points at those structures, at 510 eV. DD-PBE0 has 1/ε∞ = 0.275 of exact exchange, by the film's calculated ε∞, and HISS is a double range-separated hybrid. An even number of electrons was relaxed without spin, and then tested for a lower magnetic state in r²SCAN, but in the hybrids only at saddles with a narrow gap. \"HSE06, relaxed\" is no single point, but has each structure converged again in HSE06. At each charge DFT relaxed starting structures about the site, and for a full shell that stayed there a learned potential proposed more. The lowest form at the site was taken, which needn't be the lowest in the cell. Where hops were searched, it then settled, step by step, into any lower minimum that it reaches with its electrons kept, either over less than 0.2 eV or, if that minimum is no hop away, by a way no higher than its lowest hop. Values are for the settled form unless they say otherwise. At charge 0 only forms with both H on metals were searched, and others may lie lower. At +2, which was searched less widely, the pair is H₂, or one H on metal with a hydroxyl near it. A formation energy has the Fermi level at the conduction edge, counts O from ½O₂ and H from ½H₂ at rest, and has Kumagai and Oba's correction for a charge's images. A level (q/q′) is the Fermi level at which those charges tie. Levels are counted from the same method's conduction edge in the perfect cell, with its atoms at rest, so a negative one is in the gap and a positive one in the band. That edge is at Γ, from a 2×2×2 mesh. Electrons that spread over more than a quarter of the atoms are the band's, and give no value. Atoms' shares and charges, lengths and harmonic wavenumbers are r²SCAN's. A free energy adds the ideal gas and three modes for each atom that comes or goes, and no other change in the film's vibrations or edges. To see whether the glass itself had relaxed, each full shell's form was undone, with any missing O put back in the best of up to 25 holes. A form one hop away wasn't, and may include such a gain. It's the end of one of the lowest few hops, and others may end lower. In, Ga and Zn count as bonded to O within 2.65, 2.35 and 2.5 Å, and to H within 2.45, 2.2 and 2.25. A bond to O is broken or made if it passes that by 0.15 Å on both sides. Coordinates are in Å from the O, the vacant site, the H or the middle of two H.", "film's_making": "The film is modelled by 8 cubic, periodic and stoichiometric cells of 168 atoms, with no surface and no hydrogen of their own. A learned potential cooled each from a melt, at 3 K/ps from 1,900 to 700 K, at no pressure. r²SCAN relaxed the cells to zero pressure, though a cube keeps a shear stress of about 1 GPa, and aged them: it put a vacancy (neutral, and +2) or a proton at each O, or a hydride beside each metal atom, relaxed, undid that and relaxed again, and kept any form that was over 0.04 eV lower with no O–O or metal–metal bond. A wider search can still find lower ones. A sputtered or ALD film isn't made so, and its structure may differ.", "known_errors": "At 34 sites r²SCAN's search was repeated with twice the effort and another seed. Of their 60 forms, 49 kept their energy within 0.05 eV. Seven came out lower, by up to 0.4 eV (about 30% of r²SCAN's gap), and four higher, by up to 0.75. Forms in five compositions were relaxed again in cells eight times as large, in r²SCAN at the lower cutoff and with no new search. Some bare vacancies then gave their electrons to the band, and fell by 0.4 to 1.5 eV (30% of r²SCAN's gap or more), so the small cell can hold forms that a film wouldn't. They were all three neutral ones whose filled level lay within 0.3 eV of the conduction edge, three of 13 from there to 0.7, and seven of nine at +1 within 0.6, but none of 13 deeper forms. With electrons kept at the defect, 39 levels moved by 0.05 eV (root mean square; 4% of that gap), and 81 formation energies by 0.06, but 20 others, in which more than five atoms move over 0.5 Å, by 0.18 (15%). At the same structures, 16 r²SCAN levels differed in VASP by 0.04 eV, and 40 formation energies by 0.07 (root mean squares; 3 and 5% of the gap). From each method's conduction edge, 29 levels lay on average 0.57 eV higher in r²SCAN than in the RPA with G₀W₀'s edge, and 0.40 higher in HSE06 (19 and 14% of G₀W₀'s gap). DD-PBE0's and HISS's differed from the RPA's by 2 and 5% of it (root mean squares), though their gaps are 17% wider.", "lab_check": "We found no measured thermodynamic level or formation energy of this defect in an amorphous film, so those and their trends with composition are unchecked. HSE06's gap of amorphous InGaZnO₄ is 21% under measured ones, and DD-PBE0's and HISS's are 8 to 9% over.", "cell": {"atoms": "In24 Ga24 Zn24 O96", "side_Å": 12.86, "film's_density_g/cm³": 5.88}, "site": "cell 1, site 100 (Ga3), an O that was chosen at random, apart from its cell's others", "that_O_in_the_perfect_film": {"its_metals_(and_how_many_O_each_has)": "Ga at 1.89 Å (5 O), Ga at 1.89 Å (4 O), Ga at 1.92 Å (5 O)", "Bader_charge_e": -1.34, "electron's_potential_energy_over_the_mean_at_O_eV": -0.28, "atoms_within_3.5_Å_xyz": "O 0.00 0.00 0.00; Ga 0.91 -0.02 -1.66; Ga 0.94 -1.48 0.71; Ga -1.25 1.41 0.40; O 1.82 -1.76 -0.91; O 0.07 1.65 -2.16; O 2.10 -0.47 1.67; O -2.56 0.73 -0.94; O 0.31 2.37 1.64; Ga 1.57 1.18 2.23; O -0.25 -0.97 -2.82; O -0.17 -2.89 0.89; O -2.09 1.30 2.02; O -1.21 3.25 -0.34"}, "cell's_gap_eV": {"r²SCAN": 1.43, "HSE06": 2.54, "DD-PBE0": 3.48, "HISS": 3.46, "HSE06, relaxed": 2.58}, "calculated_static_permittivity_in_the_correction": 12.8, "charges": [{"charge": "+2", "starting_structures": "31", "hydrogen_is": "one H on metal and a hydroxyl", "hydrogen": [{"nearest_O_Å": 2.491, "its_metals": "Ga at 1.61 Å (4 O)", "other_H_Å": 2.688, "Bader_charge_e": -0.45}, {"nearest_O_Å": 0.984, "next_O_Å": 1.84, "between_those_O_Å": 2.61, "nearest_O's_metals": "Zn at 1.97 Å (4 O), Zn at 2.05 Å (4 O), In at 2.22 Å (5 O)", "other_H_Å": 2.688, "Bader_charge_e": 0.59}], "from_the_chosen_site_Å": 1.43, "film's_change": {"furthest_move": "Ga by 0.85 Å", "move_over_0.5_Å": "4 Ga, 3 O and 1 In", "bonds_broken": "2 In–O, 3 Ga–O and 1 Zn–O", "bonds_made": "4 Ga–O and 1 Zn–O"}, "H's_wavenumbers_cm⁻¹": [3380, 1646, 1012, 961, 927, 630], "formation_energy_eV": {"r²SCAN": 2.17, "HSE06": 2.34, "DD-PBE0": 3.14, "HISS": 3.27, "HSE06, relaxed": 2.44}, "of_which_the_images'_correction_in_r²SCAN_eV": 0.35, "to_add_for_a_free_energy_eV": {"note": "Those two gases can't be in equilibrium together. In H₂, water sets a far lower potential for O, which wasn't calculated."}}, {"charge": "+1", "starting_structures": "2, of which 2 gave electrons to the conduction band", "no_form": "r²SCAN found none here, and the hybrids weren't tried."}, {"charge": "0", "starting_structures": "39, of which 2 went to another place or bonding", "hydrogen_is": "two H on metals", "hydrogen": [{"nearest_O_Å": 2.478, "its_metals": "Ga at 1.60 Å (4 O)", "other_H_Å": 2.343, "Bader_charge_e": -0.45}, {"nearest_O_Å": 2.477, "its_metals": "In at 1.81 Å (4 O), Zn at 1.85 Å (4 O)", "other_H_Å": 2.343, "Bader_charge_e": -0.42}], "from_the_chosen_site_Å": 1.43, "film's_change": {"furthest_move": "Ga by 0.96 Å", "move_over_0.5_Å": "3 Ga and 3 O", "bonds_broken": "1 In–O and 1 Ga–O", "bonds_made": "4 Ga–O"}, "atoms_within_3.5_Å_xyz": "H 0.72 0.90 0.20; H -0.72 -0.90 -0.20; Ga 1.48 0.92 -1.21; Zn -1.13 -1.08 1.60; In -0.60 -1.51 -1.90; O 0.76 -1.84 1.55; Ga 2.18 -0.76 1.23; O 2.45 -0.83 -0.61; O 0.41 0.30 -2.66; O -1.98 2.04 -0.87; Ga -0.60 2.93 0.26; O -2.82 -0.14 1.20; O 0.55 2.75 -1.44; Zn -3.09 0.41 -0.64; O 2.77 0.94 1.60; O -0.99 -0.04 3.28; O -2.65 -1.00 -1.99", "H's_wavenumbers_cm⁻¹": [1686, 1566, 893, 774, 737, 558], "formation_energy_eV": {"r²SCAN": 3.97, "HSE06": 3.82, "DD-PBE0": 3.83, "HISS": 4.06, "HSE06, relaxed": 3.81}, "to_add_for_a_free_energy_eV": {"note": "Those two gases can't be in equilibrium together. In H₂, water sets a far lower potential for O, which wasn't calculated."}}], "level_(+2/0)_from_the_conduction_edge_eV": {"r²SCAN": 0.9, "HSE06": 0.74, "DD-PBE0": 0.34, "HISS": 0.39, "HSE06, relaxed": 0.68}, "stable_charge_at_the_conduction_edge,_before_any_hop": {"r²SCAN": "+2", "HSE06": "+2", "DD-PBE0": "+2", "HISS": "+2", "HSE06, relaxed": "+2"}, "those_methods_agree_on_it": true, "formation_energy_of_this_site's_vacancy_with_no_H,_before_any_settling_elsewhere,_by_charge_eV": {"+2": {"r²SCAN": 1.87, "HSE06": 2.05, "DD-PBE0": 2.88, "HISS": 3.05, "HSE06, relaxed": 2.15}, "0": {"r²SCAN": 3.78, "HSE06": 3.64, "DD-PBE0": 3.68, "HISS": 3.95, "HSE06, relaxed": 3.64}}, "energy_of_filling_it_from_H₂,_for_each_H,_with_electrons_at_the_conduction_edge_eV": {"from charge 0 to 0": {"r²SCAN": 0.09, "HSE06": 0.09, "DD-PBE0": 0.07, "HISS": 0.06, "HSE06, relaxed": 0.08}, "from charge +2 to 0": {"r²SCAN": 1.05, "HSE06": 0.89, "DD-PBE0": 0.47, "HISS": 0.5, "HSE06, relaxed": 0.83}}, "notes": ["At charge +2, the film doesn't go back once the defect is undone, but in r²SCAN stays 0.45 eV over where it began.", "At charge 0, the film doesn't go back once the defect is undone, but in r²SCAN stays 0.35 eV over where it began."], "note_on_the_runs": "A run of rough relaxations has up to four, with the time of all and the steps of the longest.", "run_times": ["rough r²SCAN relaxations of a search, in our DFT code, 36 runs (168 to 169 atoms): 59 to 780 s each on 8 vCPUs (AMD EPYC, Intel Xeon).", "relaxations with a learned potential, and not DFT, 2 runs (169 atoms): 3 to 6 s each on one shared H100.", "r²SCAN relaxation and single point, in our DFT code, 5 runs (168 to 169 atoms): 222 to 299 s each on 8 vCPUs (AMD EPYC).", "single points in HSE06, DD-PBE0, HISS, with the search for lower states, in our DFT code, 3 runs (168 to 169 atoms): 46 to 66 s each on one H200.", "HSE06 relaxation and single point, in our DFT code, 3 runs (168 to 169 atoms): 21 to 24 s each on one H200.", "r²SCAN force constants by finite differences, in our DFT code, 3 runs (168 to 169 atoms): 165 to 720 s each on 8 vCPUs (AMD EPYC).", "the molecule O₂ in each method, in our DFT code (2 atoms): 256 s on 8 vCPUs (AMD EPYC).", "the molecule H₂ in each method, in our DFT code (2 atoms): 149 s on 8 vCPUs (AMD EPYC).", "single points in r²SCAN, HSE06, DD-PBE0, HISS, with the search for lower states, in our DFT code (168 atoms): 127 s on one H200.", "single points in HSE06, with the search for lower states, in our DFT code (168 atoms): 34 s on one H200."]}